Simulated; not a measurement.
{"property": "formation energy and charge levels of a defect in a 2D semiconductor or insulator", "host": "monolayer InSe (GaSe type)", "formula": "InSe", "defect": "an adatom of Se", "symbol": "Se_ad", "series": ["Adatoms on monolayer InSe, with what is put in changing", "Monolayers with Se as an adatom, with the host changing"], "method": "Plane-wave PAW DFT in our DFT code, on a free-standing monolayer that repeats only in its plane, with no symmetry and no vibrations. r²SCAN+rVV10 made 99 rough relaxations in a cell of 36 sites at one k-point, from different sites, remade bonds, random moves and net spins, and from the lowest neutral shapes among 120 relaxations in the learned potential PET-MAD and in another. r²SCAN+rVV10 relaxed the lowest few at each charge in the main cell of 144 sites at Γ, and HSE06, which has no dispersion here, relaxed the lowest few of those, and each charge's shape at the next. r²SCAN+rVV10 also tried HSE06's lowest. rev-vdW-DF2 relaxed only r²SCAN+rVV10's lowest, or failing that HSE06's. Each of these three functionals has its own lattice, which is held. Forces were brought under 0.025 eV/Å. The charges from −2 to +2 were tried. The screened hybrid is a single point on HSE06's structure. It is r²SCAN with a share of exact exchange that follows the sheet's calculated screening, from 14% at short range to 100% at long range. Spin–orbit coupling is only in the values that name it, which are single points with any moment along the normal. Each listed charge's lowest state in the main cell was tested by our DFT code's search for lower electronic states. A charged cell is corrected to a lone defect by our own form of the dielectric-slab correction (after Komsa and others, Phys. Rev. X 4, 031044), with r²SCAN+rVV10's static polarisabilities and the far atoms' potentials.", "lab_check_and_known_error": "This kind missed its lab check for levels, sites and ionisation energies, and passed it for the type of doping. The levels were measured by tunnelling in Mo and W dichalcogenides on substrates, while these sheets are free, and are themselves uncertain by 0.1 to 0.35 eV. With spin–orbit shifts added, HSE06's one-electron levels missed 21 measured depths by 0.30 eV on average (14% of the gap, against a mark of 10%), mostly by being shallower, and ordered 87% of clearly different pairs rightly. Its charge transition levels missed 12 by 0.29 eV (15%), the screened hybrid's by 0.27 (14%), and both ordered only 55% rightly. HSE06 had the measured type of doping in 24 of 26 cases, and the site, shape or spin in 10 of 14, some of them measured on thicker crystals, and two hosts' ionisation energies missed by 3% on average. Before doubtful measurements were set aside those were 25 of 29, 10 of 15 and, for three hosts, 6%. No formation energy was checked against a measurement. In r²SCAN+rVV10, and mostly in Mo and W dichalcogenides, a cell about twice as large moved formation energies and levels by 0.02 eV on average (under 1% of the mean energy or gap), though a shallow carrier's can move by 0.2. In that functional VASP repeated 49 formation energies to 0.02 eV on average (0.7% of their mean size), and 99 levels to under 0.01 eV (0.3% of the gap). In 59 cases from across this kind, a search with three times the starts found an HSE06 state that was over 0.1 eV lower (4% of a typical gap) at 10 of 195 charges, by up to 0.85 eV, though at none in a Mo or W dichalcogenide.", "definitions": "A defect counts as named while its guests stay near their sites and no other atom leaves its own by most of a bond. Other defects of the same atoms, such as swaps, weren't searched in full. Charge transition levels are thermodynamic, between the lowest shapes and spins found at each charge, and include the weakly screened energy of charging a sheet in vacuum. Of the band gaps, only the screened hybrid's and G₀W₀'s have that energy too, so a level just beyond another method's edge (a negative depth) can be inside a free sheet's gap. The screened hybrid's depths can be a few tenths of an eV too large, as its gap is mostly wider than G₀W₀'s and lacks spin–orbit coupling. A substrate or a dielectric would narrow the gap, and make donors and acceptors shallower. A carrier spreads over the cell if its mean weight on the outer half of the atoms is over 60% of that on all. A charge that is only such a carrier isn't counted, and a method that doesn't hold a charge has no value for its levels. A defect that is positive at mid-gap acts as a donor, and one that is negative as an acceptor, while a neutral one may still be a deep trap. There two charges are given where a level lies within 0.1 eV, and a neutral defect's spread carrier counts as given up. The screening length is 2π times the in-plane polarisability. One-electron levels are Kohn–Sham eigenvalues above that method's valence band, aligned by the far atoms with no charge correction. They're among the ten bands on either side of the last filled one, less those that spread over the cell. Without spin or spin–orbit coupling each holds two electrons. HSE06's solid reservoirs have r²SCAN+rVV10's cells, which are scaled to its own minimum unless they hold layers, chains or molecules. In a limit that is rich in one of the host's elements, the monolayer sets the other's, and no further compound is considered. A method in which the monolayer is unstable against its elements has no such limits. Heights count from the bent sheet, and nearest atoms are in Å from the defect's middle, with z along the normal. Moments are Hirshfeld's. A small v is a vacancy.", "notes": ["In HSE06 neutral Se_ad is metastable, since a separate search found the same atom 1.14 eV lower inside the layer. No barrier between them was calculated.", "In HSE06 the level to the charge -2 lies well inside the conduction band, and isn't listed.", "In HSE06 the charge +1 is stable over less than 0.15 eV, which is within the method's error.", "In the screened hybrid the charge -1 is stable over less than 0.15 eV, which is within the method's error."], "host_values": {"lattice_constants_Å": {"HSE06": [4.039], "r²SCAN+rVV10": [4.007], "rev-vdW-DF2": [4.049]}, "bonds_in_HSE06_Å": {"In–Se": [2.65], "In–In": [2.8]}, "band_gap_eV": {"HSE06": 2.27, "screened hybrid": 3.18, "r²SCAN+rVV10": 2.07, "rev-vdW-DF2": 1.46, "r²SCAN+rVV10 with spin–orbit coupling": 2.05, "G₀W₀ from r²SCAN, on HSE06's structure": 3.02}, "valence_band_from_the_vacuum_eV": {"HSE06": -6.43, "screened hybrid": -6.95, "r²SCAN+rVV10": -6.27, "rev-vdW-DF2": -6.16, "r²SCAN+rVV10 with spin–orbit coupling": -6.24}, "static_screening_length_in_r²SCAN+rVV10_Å": 40.1, "carriers_trapped_by_the_perfect_sheet": {"about": "In the same cells and methods, the sheet with no defect was searched for a pair of holes or of electrons that traps itself, from joined atoms and broken bonds, and in HSE06 for a single carrier, from a few distortions. A positive depth means that they are lower trapped than in the band, and a negative one that the state is metastable. No barrier to trapping was calculated, and none of this was checked against a measurement.", "states": [{"carriers": "a hole", "structure_in_HSE06": "No bond is made or broken. The largest moment is 0.09 μB, on Se.", "transition": "(+1/0)", "above_the_valence_band_eV": {"HSE06": -0.24, "screened hybrid": 0.2}}, {"carriers": "two holes", "structure_in_HSE06": "One In lies 1.09 Å outwards from a site of In, with 3 Se at 2.52 Å. One In lies 1.09 Å outwards from a site of In, with 3 Se at 2.52 Å. Those two sites are 2.80 Å apart, one above the other.", "transition": "(+2/0)", "above_the_valence_band_eV": {"HSE06": -0.41, "screened hybrid": -0.05, "r²SCAN+rVV10": -0.74}}]}, "formation_energy_eV_per_formula_unit": {"HSE06": -1.29, "r²SCAN+rVV10": -1.2, "rev-vdW-DF2": -0.89}}, "formation_energy_when_neutral_eV": {"from solid Se (P3_121)": {"HSE06": 1.21, "r²SCAN+rVV10": 1.38, "rev-vdW-DF2": 1.24}, "In-rich": {"HSE06": 2.5, "r²SCAN+rVV10": 2.58, "rev-vdW-DF2": 2.13}, "Se-rich": {"HSE06": 1.21, "r²SCAN+rVV10": 1.38, "rev-vdW-DF2": 1.24}}, "energy_released_as_the_free_neutral_atom_joins_the_sheet_eV": {"HSE06": 1.16, "r²SCAN+rVV10": 1.32, "rev-vdW-DF2": 1.58}, "charge_with_the_Fermi_level_at_mid_gap": {"HSE06": "0", "screened hybrid": "0", "r²SCAN+rVV10": "0", "rev-vdW-DF2": "0"}, "charges_stable_within_the_gap": {"HSE06": [1, 0], "screened hybrid": [1, 0, -1]}, "charge_transition_levels": [{"transition": "(+2/+1)", "from_the_vacuum_eV": {"HSE06": -7.02, "screened hybrid": -7.19, "r²SCAN+rVV10": -7.08, "rev-vdW-DF2": -6.88, "r²SCAN+rVV10 with spin–orbit coupling": -7.09}, "above_the_valence_band_eV": {"HSE06": -0.59, "screened hybrid": -0.25, "r²SCAN+rVV10": -0.81, "rev-vdW-DF2": -0.73, "r²SCAN+rVV10 with spin–orbit coupling": -0.85}, "below_the_conduction_band_eV": {"HSE06": 2.85, "screened hybrid": 3.43, "r²SCAN+rVV10": 2.88, "rev-vdW-DF2": 2.19, "r²SCAN+rVV10 with spin–orbit coupling": 2.89}, "notes_on_the_results": {"caution": ["In HSE06 and the screened hybrid the perfect sheet's own level for trapped holes is deeper than this one or within 0.2 eV of it, so in this step the defect holds them little better, if at all."]}}, {"transition": "(+1/0)", "from_the_vacuum_eV": {"HSE06": -6.32, "screened hybrid": -6.4, "r²SCAN+rVV10": -6.27, "rev-vdW-DF2": -6.34, "r²SCAN+rVV10 with spin–orbit coupling": -6.25}, "above_the_valence_band_eV": {"HSE06": 0.12, "screened hybrid": 0.54, "r²SCAN+rVV10": 0.0, "rev-vdW-DF2": -0.18, "r²SCAN+rVV10 with spin–orbit coupling": -0.01}, "below_the_conduction_band_eV": {"HSE06": 2.15, "screened hybrid": 2.64, "r²SCAN+rVV10": 2.08, "rev-vdW-DF2": 1.64, "r²SCAN+rVV10 with spin–orbit coupling": 2.06}}, {"transition": "(0/-1)", "caution": "Some of these results are doubtful; see the notes after them.", "from_the_vacuum_eV": {"HSE06": -3.76, "screened hybrid": -3.8, "r²SCAN+rVV10": -3.89, "r²SCAN+rVV10 with spin–orbit coupling": -3.88}, "above_the_valence_band_eV": {"HSE06": 2.68, "screened hybrid": 3.15, "r²SCAN+rVV10": 2.38, "r²SCAN+rVV10 with spin–orbit coupling": 2.36}, "below_the_conduction_band_eV": {"HSE06": -0.41, "screened hybrid": 0.03, "r²SCAN+rVV10": -0.31, "r²SCAN+rVV10 with spin–orbit coupling": -0.31}, "notes_on_the_results": {"caution": ["At the charge -1 the carrier is lower when spread over the cell in HSE06, where a higher state that holds it is counted."]}}], "agreement_of_the_methods": "HSE06, r²SCAN+rVV10 and rev-vdW-DF2 agree on the sign of the formation energy from the elements, and span 0.17 eV, or 12% of the largest. HSE06, screened hybrid, r²SCAN+rVV10 and rev-vdW-DF2 agree on its charge at mid-gap. From the vacuum, the 4 functionals' (+2/+1) levels span 0.31 eV, or 14% of HSE06's gap. From the vacuum, the 4 functionals' (+1/0) levels span 0.13 eV, or 6% of HSE06's gap. From the vacuum, the 3 functionals' (0/-1) levels span 0.13 eV, or 6% of HSE06's gap.", "states": [{"charge": 2, "method": "HSE06", "net_spin_μB": 0, "structure": "One Se lies 1.44 Å beyond the sheet's outer plane of atoms, bridging two atoms, with 2 Se at 2.38 Å. The sheet bends by 0.2 Å across the cell.", "Bader_charges_e": ["Se +0.15"], "one_electron_levels_in_the_gap_eV": {"HSE06": ["1.28: empty, 67% on Se, 33% on In", "1.67: empty, 62% on Se, 38% on In"], "r²SCAN+rVV10 with spin–orbit coupling": ["0.79 (×2): empty", "1.19 (×2): empty"]}, "charge_correction_eV": 2.77, "nearest_atoms": ["Se 0.00 0.00 3.93", "Se 0.92 1.52 2.34", "Se -0.85 -1.55 2.32", "In 1.41 -0.80 0.91", "Se -3.05 1.77 2.60", "Se 3.13 -1.80 2.57"]}, {"charge": 1, "method": "HSE06", "net_spin_μB": 1, "structure": "One Se lies 1.96 Å beyond the sheet's outer plane of atoms, in line with a site of Se along the normal, with 1 Se at 2.29 Å.", "largest_moments_μB": ["Se 0.81", "Se 0.08"], "Bader_charges_e": ["Se +0.07"], "one_electron_levels_in_the_gap_eV": {"HSE06": ["0.74: down, empty, 90% on Se, 10% on In"], "r²SCAN+rVV10 with spin–orbit coupling": ["0.25: empty", "1.93: empty"]}, "charge_correction_eV": 0.71, "nearest_atoms": ["Se 0.00 0.00 4.55", "Se 0.01 0.16 2.26", "In 0.00 -2.49 1.28", "In 2.28 1.42 1.30", "In -2.27 1.41 1.30"], "next_states_found": [{"higher_by_eV": {"HSE06": 0.17}, "net_spin_μB": 1, "structure": "One Se lies 0.52 Å outwards and 1.02 Å sideways from a site of Se, with 1 Se at 2.28 Å and 2 In at 2.78 Å. From it, that site's other neighbours are 1 In at 4.06 Å. One Se lies 1.01 Å outwards and 1.20 Å sideways from a site of Se, with 1 Se at 2.28 Å and 1 In at 2.68 Å."}]}, {"charge": 0, "method": "HSE06", "net_spin_μB": 0, "structure": "One Se lies 1.15 Å outwards and 1.14 Å sideways from a site of Se, with 1 Se at 2.32 Å and 1 In at 2.59 Å. From it, that site's other neighbours are 2 In at 4.04 Å. One Se lies 0.40 Å outwards and 1.04 Å sideways from a site of Se, with 1 Se at 2.32 Å and 2 In at 2.67 Å. The sheet bends by 0.2 Å across the cell.", "Bader_charges_e": ["Se -0.35", "Se -0.42"], "one_electron_levels_in_the_gap_eV": {"HSE06": ["0.12: filled, 84% on Se, 16% on In"], "r²SCAN+rVV10 with spin–orbit coupling": ["0.30 (×2): filled"]}, "nearest_atoms": ["Se 0.00 -1.09 3.97", "Se 0.00 1.09 3.18", "In 0.00 -2.47 1.78", "In -2.10 1.39 1.57", "In 2.10 1.39 1.57", "Se 2.10 3.78 2.70", "Se -2.10 3.78 2.70", "Se -2.14 -3.71 2.76", "Se 2.14 -3.71 2.76", "Se -4.02 0.05 2.79", "Se 4.02 0.05 2.79"], "next_states_found": [{"higher_by_eV": {"HSE06": 0.33}, "net_spin_μB": 0, "structure": "One Se lies 2.07 Å beyond the sheet's outer plane of atoms, in line with a site of Se along the normal, with 1 Se at 2.28 Å."}]}, {"charge": -1, "method": "HSE06", "net_spin_μB": 1, "structure": "One Se lies 1.31 Å outwards and 1.24 Å sideways from a site of Se, with 1 Se at 2.32 Å and 1 In at 2.64 Å. From it, that site's other neighbours are 2 In at 3.77 and 4.01 Å. One Se lies 0.76 Å outwards and 1.08 Å sideways from a site of Se, with 1 Se at 2.32 Å and 2 In at 2.67 and 2.74 Å. The sheet bends by 0.2 Å across the cell.", "largest_moments_μB": ["In 0.15", "In 0.13", "In 0.10", "In 0.09", "Se 0.09", "Se 0.06", "Se 0.06"], "Bader_charges_e": ["Se -0.37", "Se -0.40"], "one_electron_levels_in_the_gap_eV": {"HSE06": ["0.00: up, filled, 66% on Se, 34% on In", "0.06: up, filled, 66% on Se, 34% on In", "0.10: up, filled, 66% on Se, 34% on In", "0.40: up, filled, 85% on Se, 15% on In", "1.81: up, filled, 55% on In, 45% on Se", "0.03: down, filled, 67% on Se, 33% on In", "0.07: down, filled, 66% on Se, 34% on In", "0.13: down, filled, 65% on Se, 35% on In", "0.42: down, filled, 86% on Se, 14% on In"], "r²SCAN+rVV10 with spin–orbit coupling": ["0.01 (×2): filled", "0.05 (×3): filled", "0.07: filled", "0.14 (×2): filled", "0.60 (×2): filled", "1.56: filled", "1.96: empty"]}, "charge_correction_eV": 0.69, "nearest_atoms": ["Se -0.30 -1.12 4.12", "Se 0.10 1.10 3.56", "In 2.05 0.98 1.63", "In 0.30 -2.18 1.78", "In -1.79 1.37 1.71", "Se -1.85 -3.68 2.67", "Se 2.23 3.57 2.63", "Se -1.92 3.82 2.71", "Se 2.33 -3.63 2.77", "Se -3.82 0.03 2.79", "Se 4.25 -0.01 2.79"], "next_states_found": [{"higher_by_eV": {"HSE06": 0.06}, "net_spin_μB": 1, "structure": "One In lies 1.81 Å outwards from a site of In, with 4 Se at 2.56 and 2.63 (×3) Å. From it, that site's other neighbours are 1 In at 4.06 Å. One Se lies 3.10 Å beyond the sheet's outer plane of atoms, with 1 In at 2.56 Å."}]}], "lowest_neutral_shapes_of_the_search": [{"method": "r²SCAN+rVV10, roughly, in the small cell", "above_the_lowest_eV": 0.0, "net_spin_μB": 0, "structure": "One Se lies 0.56 Å outwards and 1.25 Å sideways from a site of Se, with 1 Se at 2.45 Å and 2 In at 2.57 and 2.81 Å. From it, that site's other neighbours are 1 In at 4.16 Å. One Se lies 0.55 Å outwards and 1.24 Å sideways from a site of Se, with 1 Se at 2.45 Å and 2 In at 2.57 and 2.80 Å."}, {"method": "r²SCAN+rVV10, roughly, in the small cell", "above_the_lowest_eV": 0.0, "net_spin_μB": 0, "structure": "One Se lies 0.43 Å outwards and 0.97 Å sideways from a site of Se, with 1 Se at 2.38 Å and 2 In at 2.63 and 2.66 Å. From it, that site's other neighbours are 1 In at 3.79 Å. One Se lies 0.95 Å outwards and 1.39 Å sideways from a site of Se, with 1 Se at 2.38 Å and 1 In at 2.55 Å."}, {"method": "r²SCAN+rVV10, roughly, in the small cell", "above_the_lowest_eV": 0.08, "net_spin_μB": 0, "structure": "One Se lies 2.06 Å beyond the sheet's outer plane of atoms, in line with a site of Se along the normal, with 1 Se at 2.27 Å."}, {"method": "r²SCAN+rVV10, roughly, in the small cell", "above_the_lowest_eV": 0.71, "net_spin_μB": 2, "structure": "One Se lies 2.26 Å beyond the sheet's outer plane of atoms, bridging two atoms, with 2 Se at 3.01 Å."}], "run_times": ["r²SCAN+rVV10 single point in our DFT code (36 atoms): 12 s on 4 vCPUs (AMD EPYC).", "r²SCAN+rVV10 rough relaxations of the search, up to eight in turn, in our DFT code, 17 runs (37 atoms): 76 to 1,846 s each on 4 vCPUs (AMD EPYC, Intel Xeon).", "relaxations with a learned potential, and not DFT (37 atoms): 9 s on one shared H100.", "relaxations with the learned potential PET-MAD, and not DFT (37 atoms): 74 s on 16 vCPUs (Intel Xeon).", "r²SCAN+rVV10 single point in our DFT code, 7 runs (144 to 145 atoms): 79 to 327 s each on 16 vCPUs (AMD EPYC, Intel Xeon).", "r²SCAN+rVV10 relaxation in our DFT code, 16 runs (145 atoms): 145 to 1,307 s each on 16 vCPUs (AMD EPYC, Intel Xeon).", "HSE06 single point in our DFT code (144 atoms): 15 s on one H200.", "HSE06 relaxation in our DFT code, 13 runs (145 atoms): 15 to 55 s each on one H200.", "HSE06 relaxation in our DFT code, 2 runs (145 atoms): 41 to 73 s each on one H100.", "HSE06 relaxation in our DFT code, 4 runs (145 atoms): 458 to 1,091 s each on 16 vCPUs (AMD EPYC, Intel Xeon).", "HSE06 search for a lower electronic state in our DFT code, 3 runs (145 atoms): 52 to 81 s each on one H200.", "r²SCAN+rVV10 search for a lower electronic state in our DFT code, 5 runs (145 atoms): 309 to 949 s each on 16 vCPUs (AMD EPYC, Intel Xeon).", "screened hybrid single point in our DFT code (144 atoms): 53 s on one H200.", "screened hybrid single point with a search for a lower electronic state in our DFT code, 3 runs (145 atoms): 83 to 165 s each on one H100.", "rev-vdW-DF2 single point in our DFT code (144 atoms): 48 s on 16 vCPUs (AMD EPYC).", "rev-vdW-DF2 relaxation with a search for a lower electronic state in our DFT code, 5 runs (145 atoms): 131 to 507 s each on 16 vCPUs (AMD EPYC).", "r²SCAN+rVV10 spin–orbit single point in our DFT code (144 atoms): 18 s on one H200.", "r²SCAN+rVV10 spin–orbit single point with a search for a lower electronic state in our DFT code, 4 runs (145 atoms): 17 to 99 s each on one H200.", "screened hybrid single point with a search for a lower electronic state in our DFT code, 2 runs (145 atoms): 78 to 312 s each on one H200.", "HSE06 search for a lower electronic state in our DFT code, 3 runs (145 atoms): 1,036 to 4,815 s each on 32 vCPUs (AMD EPYC, Intel Xeon).", "r²SCAN+rVV10 search for a lower electronic state in our DFT code, in which at least one calculation stopped for want of memory (145 atoms): 181 s on 16 vCPUs (AMD EPYC).", "r²SCAN+rVV10 search for a lower electronic state in our DFT code (145 atoms): 18 s on one H100.", "r²SCAN+rVV10 spin–orbit single point with a search for a lower electronic state in our DFT code (145 atoms): 20 s on one H100."]}